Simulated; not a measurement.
{"formula": "ScZr2Ru", "space_group": "Imm2", "property": "Mössbauer parameters", "of": {"nucleus": "99Ru"}, "method": {"name": "r²SCAN", "program": "dft", "known_error": "In our tests its isomer shifts missed 11 measured ones by 0.06 mm/s on average, of a range of 1.9."}, "notes": ["The parameters are for atoms at rest. Velocities are for the γ ray of 89.4 keV. The coupling is eQVzz, for the excited level's tabulated quadrupole moment Q of +231 mb (Stone, IAEA, INDC(NDS)-0833, 2021).", "The isomer shift is against Ru metal, from the density at the nucleus by a straight line that is fitted to the measured shifts of 11 sites. Four of those are complex ions, which we calculated in salts of our own choice. We haven't compared this nucleus's calculated couplings with measured ones."], "values": {"sites": {"Ru": {"isomer_shift_mm_per_s": 0.07, "quadrupole_coupling_mm_per_s": -0.48, "Vzz_1e21_V_per_m2": -6.19, "asymmetry": 0.62, "Vzz_axis": "along b"}}}, "structure": {"cell": {"a": 3.324, "b": 4.861, "c": 9.993}, "sites": [["Sc", "2a", 0, 0, 0], ["Zr", "2a", 0, 0, 0.4261], ["Zr", "2b", 0, 0.5, 0.2118], ["Ru", "2b", 0, 0.5, 0.7154]], "relaxed_in": "r²SCAN", "starting_structure": "a calculated one from the Alexandria database"}, "ground_state": {"method": "r²SCAN", "program": "dft", "energy_above_hull_meV_per_atom": 37, "magnetic_order": "none"}, "notes_on_the_results": {"notes": ["By Löwdin's projections, Ru's d orbitals hold 7.46 electrons, and dxy + dx²−y² − (dxz + dyz)/2 − dz² is +0.02, with z along the axis of Vzz. These counts move charge from anions to cations, so they compare only between sites with like neighbours, and to about 0.03 electron. A positive imbalance makes Vzz more positive, but uneven p orbitals, which aren't counted, often outweigh it."]}, "run_times": {"this_property": ["r²SCAN single point with electric field gradients, 2 runs (4 atoms): 18 s (5,184 k-points) and 21 s (12,288 k-points) on 16 vCPUs.", "r²SCAN single point (4 atoms, 2,560 k-points): 32 s on 4 vCPUs (AMD EPYC).", "Together these used 13 vCPU-minutes."]}}